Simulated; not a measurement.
{"formula": "SrScAl4", "space_group": "F-43m", "property": "relaxed structure and formation energy", "method": {"name": "r²SCAN", "program": "dft", "known_error": "On alloys and other crystals with few anions or none in our tests, it missed measured formation enthalpies by 0.05 eV per atom and volumes by 1.5% on average. Its competing phases and elements may have used any of our builds. Put on one zero, their energies agreed within 0.13 meV per atom in nine of ten, but about one magnetic run in fifty ended in another state."}, "notes": ["A learned potential took the relaxation's first steps, and DFT finished it. No distortion of lower symmetry was looked for, except any that an order of spins or orbitals brings, so the crystal may be unstable against one.", "The hull is built from a list of measured and predicted phases of these elements, in the same method. Most of those were relaxed by a learned potential and then loosely by DFT, which in a few left the potential's cell as it was.", "In our tests the cohesive energies of 22 transition metals missed by 0.4 eV per atom on average, and a compound carries its elements' errors in proportion.", "The states at the Fermi level are averaged over about 0.1 eV.", "The formation energy is relative to fcc Sr (ferromagnetic in r²SCAN, unlike the real metal; the moments lower that metal by about 8 meV per Sr atom), hcp Sc (ferromagnetic in r²SCAN, unlike the real metal; the moments lower that metal by about 40 meV per Sc atom) and fcc Al.", "Our list of phases has no other structure of this formula, so none was compared."], "values": {"formation_energy_eV_per_atom": -0.314, "energy_above_hull_meV_per_atom": 102, "cohesive_energy_eV_per_atom": 3.68, "band_gap_eV": 0.0, "states_at_fermi_level_per_eV_per_atom": 0.51, "unenhanced_sommerfeld_coefficient_mJ_per_K2_per_mol_of_atoms": 1.21, "density_g_per_cm3": 3.23, "volume_Å3_per_atom": 20.61, "magnetic_order": "none", "dimensions_of_bonding": 3, "is_polar": false, "nearest_neighbours_Å": {"Al–Al": 2.78, "Sc–Al": 3.28, "Sr–Al": 3.28}, "neighbours": {"Sr": "12 Al at 3.28 Å and 4 Sc at 3.42 Å", "Sc": "12 Al at 3.28 Å and 4 Sr at 3.42 Å", "Al": "6 Al (3 at 2.78 and 3 at 2.81 Å), 3 Sc at 3.28 Å and 3 Sr at 3.28 Å [icosahedron]"}, "lowest_mixture_of_other_formulas": [{"formula": "ScAl2", "space_group": "Fd-3m", "share_of_atoms": 0.5, "formation_energy_eV_per_atom": -0.53, "structure_is_from": "the Materials Project"}, {"formula": "SrAl2", "space_group": "Imma", "share_of_atoms": 0.5, "formation_energy_eV_per_atom": -0.3, "structure_is_from": "the Materials Project"}], "energy_above_that_mixture_meV_per_atom": 102}, "structure": {"cell": {"a": 7.908}, "sites": [["Sr", "4a", 0, 0, 0], ["Sc", "4c", 0.25, 0.25, 0.25], ["Al", "16e", 0.6243, 0.6243, 0.6243]], "relaxed_in": "r²SCAN", "before_relaxation": {"source": "a calculated one from the Alexandria database", "space_group": "F-43m", "cell": {"a": 7.926}, "sites": [["Sr", "4a", 0, 0, 0], ["Sc", "4c", 0.25, 0.25, 0.25], ["Al", "16e", 0.6244, 0.6244, 0.6244]]}}, "notes_on_the_results": {"notes": ["No lower state came from starting with parallel or opposed spins."]}, "run_times": {"relaxation_and_ground_state": ["The learned potential PET-MAD, first guess at the structure, which DFT may not use (6 atoms): 13 s on 4 vCPUs (AMD EPYC).", "r²SCAN single point, 8 runs: from 5 s (6 atoms, 7×7×7 k-mesh, spin-polarised, light settings) to 18 s (12 atoms, 216 k-points, spin-polarised, light settings) on 4 vCPUs (Intel Xeon), summing to 77 s.", "r²SCAN single point (12 atoms, 256 k-points, spin-polarised, light settings): 7 s on 16 vCPUs (AMD EPYC).", "r²SCAN relaxation (6 atoms, 7×7×7 k-mesh, 4 steps): 8 s on 4 vCPUs (Intel Xeon).", "r²SCAN single point with band energies (6 atoms, 7×7×7 k-mesh, bands at 72 k-points): 14 s on 4 vCPUs (Intel Xeon).", "Together these used 9.3 vCPU-minutes."]}}